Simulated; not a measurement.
{"formula": "Hf6SiBi2", "space_group": "P-62m", "property": "electric field gradients and quadrupole couplings", "method": {"name": "r²SCAN", "program": "dft", "known_error": "In our tests on 74 crystals, 83 quadrupole couplings of various elements lay typically 10% from the measured ones, and within 25% four times in five, though small ones can be far off."}, "notes": ["The gradients are for atoms at rest. Vzz is the tensor's principal value of largest size. A coupling is the size of eQVzz/h, for the isotope's tabulated quadrupole moment Q (Stone, IAEA, INDC(NDS)-0833, 2021, and for Bi arXiv:2503.19488). A site's number counts its element's sites in the structure's order. The gradients are calculated with harder PAW data than usual, which can change the gradients at elements other than Bi by about a tenth.", "Spin–orbit coupling is left out, which can move the gradients at and beside Hf and Bi. In our tests it moved some heavy elements' by next to nothing, and Bi's in Bi₂Se₃ by over half."], "caution": "Some of these results are doubtful; see the notes after them.", "values": {"sites": {"Hf1": {"Vzz_1e21_V_per_m2": 14.9, "asymmetry": 0.98, "isotope": "177Hf", "quadrupole_coupling_size_MHz": 1210, "highest_NQR_line_MHz": 233}, "Hf2": {"Vzz_1e21_V_per_m2": -4.02, "asymmetry": 0.77, "isotope": "177Hf", "quadrupole_coupling_size_MHz": 328, "highest_NQR_line_MHz": 65.8}, "Si": {"Vzz_1e21_V_per_m2": -2.66, "asymmetry": 0.0}, "Bi": {"Vzz_1e21_V_per_m2": 2.68, "asymmetry": 0.0, "Vzz_axis": "along c", "isotope": "209Bi", "quadrupole_coupling_size_MHz": 27.4, "highest_NQR_line_MHz": 4.57}}}, "structure": {"cell": {"a": 7.571, "c": 3.921}, "sites": [["Hf", "3f", 0.3817, 0, 0], ["Hf", "3g", 0.7643, 0, 0.5], ["Si", "1a", 0, 0, 0], ["Bi", "2d", "1/3", "2/3", 0.5]], "relaxed_in": "r²SCAN", "starting_structure": "a guess, made by putting other elements into another crystal's structure, and relaxing or resizing it with learned potentials"}, "ground_state": {"method": "r²SCAN", "program": "dft", "energy_above_hull_meV_per_atom": 0, "magnetic_order": "none"}, "notes_on_the_results": {"notes": ["By Löwdin's projections, Bi's p orbital along the axis of Vzz holds 1.22 electrons, and the two across it 1.23 each on average. These counts move charge from anions to cations, so they compare only between sites with like neighbours, and to about 0.03 electron. In our tests an imbalance of under 0.2 electron followed the gradient poorly.", "At Hf1, Hf2 and Si, a coarser mesh of k-points may change the gradient by up to a quarter, or by 0.04 × 10²¹ V/m² where it is small.", "Where the asymmetry is near 1, Vzz's sign and axis say little."]}, "run_times": {"this_property": ["r²SCAN single point with electric field gradients (9 atoms, 2,541 k-points, 800 eV cutoff): 78 s on 16 vCPUs (AMD EPYC).", "r²SCAN single point with electric field gradients (9 atoms, 1,296 k-points, 800 eV cutoff): 3.8 min on 4 vCPUs (Intel Xeon).", "r²SCAN single point (9 atoms, 637 k-points): 73 s on 4 vCPUs (Intel Xeon).", "Together these used 41 vCPU-minutes."]}}